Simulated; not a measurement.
{"formula": "La3GeTe2", "space_group": "Immm", "property": "optical response and colour of a metal", "method": {"name": "r²SCAN+rVV10", "program": "dft", "known_error": "In our tests on 21 metals, its reflectance near 633 nm missed the measured one by 4 percentage points in the median, but by 19 to 28 in copper, TiN and AuAl₂, and in an earlier test by 38 in VN."}, "notes": ["The spectrum is that of independent particles, without local fields or spin–orbit coupling. The free electrons' damping isn't calculated, but taken as 0.1 eV. The transitions between bands are smeared by 0.1 eV, and their lifetimes, which would smooth peaks and dips, are left out.", "A reflectance is a flat surface's at normal incidence, and the colour is that of its mirror reflection in daylight. They and ε are means over polarisations. The film is free-standing and has that mean ε, and the sunlight is AM1.5G. The sphere is far smaller than the wavelength, and a value for a range is a mean over photon energy.", "r²SCAN+rVV10 misplaces the f levels of La, so the transitions from or to them are unreliable.", "The lowest plasmon is taken as the first energy at which ε₁ rises through zero with an ε₂ under 2, or under 5 if that zero is sharp. The strongest peak of energy loss can lie far higher."], "structure": {"cell": {"a": 4.501, "b": 6.39, "c": 13.713}, "sites": [["La", "2a", 0, 0, 0], ["La", "4i", 0, 0, 0.349], ["Ge", "2d", 0.5, 0, 0.5], ["Te", "4j", 0.5, 0, 0.1715]], "relaxed_in": "r²SCAN+rVV10", "starting_structure": "a calculated one, made by putting other elements into a structure from the Materials Project or the Crystallography Open Database and relaxing it with the learned potential PET-OMat"}, "values": {"unscreened_plasma_energy_of_free_electrons_eV": 3.33, "least_unscreened_plasma_energy_over_polarisations_eV": 3.21, "polarisation_of_plasmon_and_onset": "none, as they are those of the mean ε", "lowest_plasmon_eV": 0.92, "interband_onset_eV": null, "width_of_clear_window_above_plasmon_eV": 0.02, "reflectance_percent": {"450 nm": 31, "550 nm": 32, "633 nm": 30, "650 nm": 30}, "permittivity_at_633_nm": {"ε1": 6.3, "ε2": 7.1}, "interband_ε2": {"0.5 eV": 1.2, "0.75 eV": 0.4, "1 eV": 1.6, "1.25 eV": 5.3, "1.5 eV": 7.4, "2 eV": 6.9, "3 eV": 7.4, "5 eV": 9.9}, "colour_CIELAB": {"L*": 63, "a*": -2, "b*": 0, "C*": 2}, "sunlight_absorbed_by_an_opaque_piece_percent": 65, "daylight_through_a_10_nm_film_percent": 47, "width_of_hyperbolic_range_eV": 0.0, "absorption_of_a_small_sphere_in_water_um2_per_um3": {"400 to 700 nm": 14, "700 to 1350 nm": 6.7}, "mean_interband_ε2_from_800_to_2500_nm": 3.1}, "ground_state": {"method": "r²SCAN+rVV10", "program": "dft", "energy_above_hull_meV_per_atom": 14, "magnetic_order": "none"}, "notes_on_the_results": {"notes": ["The free electrons' plasma energy is 3.33 eV (3.2 along a, 3.5 along b and 3.3 along c). With the transitions between bands, the lowest plasmon lies at 0.92 eV, where the mean ε₁ rises through zero and ε₂, with the free electrons' part, is 2.2. With such a loss a zero counts only if its width is under a fifth of its energy, and this one's width is 0.11 eV, which depends on the assumed damping. By axis, the lowest plasmons are: 0.91 eV along a, 0.92 eV along b and 0.92 eV along c.", "Up to 8 eV, the mean ε₂ of the transitions between bands has a local peak of 11 at 4.7 eV. It is already over 1 at 0.3 eV, the lowest energy that is looked at, so no onset is given. But it falls under 1 higher up. Counting only energies below 5 eV, it stays there longest from 0.53 eV, and that stretch ends at 0.94 eV. It stays under 1 from the plasmon up to 0.94 eV, which is a clear window of 0.02 eV, less than the transitions are smeared by.", "At 633 nm, depending on the polarisation, it reflects 29% along a, 28% along b and 34% along c, a contrast of 6 points.", "Between 0.5 and 5 eV, a small sphere of it in water absorbs with its most prominent peak at 0.84 eV, where its cross-section for each volume is 39 μm² per μm³ and ε is −3.3 + 2.1i for the polarisation that absorbs most. The sphere's plasmon needs ε₁ near −3.5 and a small ε₂.", "From 4.99 eV to 5.77 eV, ε₁ is negative for one polarisation and positive for another, and that is the widest of several such stretches. But to count as hyperbolic it has to be larger in size than ε₂ in both, and no such range is 0.05 eV wide. Within that stretch it comes nearest at 5.28 eV, where ε is −1.7 + 7.5i along a, 1.7 + 8.3i along b and −0.68 + 8.9i along c.", "The remaining notes are on the crystal's structure and ground state.", "The crystal lies 14 meV per atom above another structure of this formula, one from Alexandria in space group Fddd."]}, "run_times": {"this_property": ["r²SCAN+rVV10 single point with independent-particle optics (6 atoms, 320 k-points, 160-point k-mesh for the optics, 131 bands, k·p interpolation between the k-points): 2.5 min on 4 vCPUs (AMD EPYC)."]}}